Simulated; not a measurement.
{"formula": "CeCrSbO6", "space_group": "P-31c", "property": "band gap", "method": {"name": "HSE06, without phonons or spin–orbit coupling, but for the values that name the coupling", "program": "dft", "known_error": "In our tests on 44 magnetic insulators of 3d metals, HSE06 missed the measured gap, mostly an edge of absorption, by 0.7 eV on average, and was usually too wide."}, "notes": ["Whether the gap is direct is judged in the zone of the magnetic cell, which is twice as large as the crystal's primitive cell and folds its bands.", "Excitations within a partly filled d shell can absorb light far below this gap.", "That is with the moments along c, and is only an estimate, since a magnet's band edges may be other states in the two methods.", "The remaining notes are on the crystal's structure and ground state.", "r²SCAN+U can choose the wrong magnetic order, or give one to a crystal that really has none."], "structure": {"cell": {"a": 5.162, "c": 9.775}, "sites": [["Ce", "2b", 0, 0, 0], ["Cr", "2c", "1/3", "2/3", 0.25], ["Sb", "2d", "2/3", "1/3", 0.25], ["O", "12i", 0, 0.3572, 0.639]], "relaxed_in": "r²SCAN+U (U = 1 eV on Ce and 1 eV on Cr)", "starting_structure": "a calculated one from the Alexandria database"}, "values": {"band_gap_eV": 2.52, "gap_type": "indirect", "least_direct_gap_eV": 2.6, "band_gap_with_spin_orbit_eV": 2.42, "sizes_of_the_largest_moments_within_atomic_spheres_μB": {"Cr": 2.44}}, "ground_state": {"method": "r²SCAN+U", "program": "dft", "energy_above_hull_meV_per_atom": 40, "band_gap_eV": 1.09, "band_gap_with_spin_orbit_eV": 1.0, "magnetic_order": "antiferromagnetic"}, "notes_on_the_results": {"notes": ["The gap with spin–orbit coupling is HSE06's, less the 0.10 eV that the coupling takes from the gap in r²SCAN+U on this structure."]}, "run_times": {"this_property": ["HSE06 single point with band energies (36 atoms, 16 k-points, bands at 5 k-points, spin-polarised): 8.9 min on 16 vCPUs (AMD EPYC)."]}}